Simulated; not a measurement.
{"formula": "LaMg4Ga2", "space_group": "Cmmm", "property": "optical response and colour of a metal", "method": {"name": "r²SCAN", "program": "dft", "known_error": "In our tests on 21 metals, its reflectance near 633 nm missed the measured one by 4 percentage points in the median, but by 19 to 28 in copper, TiN and AuAl₂, and in an earlier test by 38 in VN."}, "notes": ["The spectrum is that of independent particles, without local fields or spin–orbit coupling. The free electrons' damping isn't calculated, but taken as 0.1 eV. The transitions between bands are smeared by 0.1 eV, and their lifetimes, which would smooth peaks and dips, are left out.", "A reflectance is a flat surface's at normal incidence, and the colour is that of its mirror reflection in daylight. They and ε are means over polarisations. The film is free-standing and has that mean ε, and the sunlight is AM1.5G. The sphere is far smaller than the wavelength, and a value for a range is a mean over photon energy. The dip is the lowest clear local minimum from 390 to 750 nm, and its place is only rough.", "r²SCAN misplaces the f levels of La, so the transitions from or to them are unreliable.", "The lowest plasmon is taken as the first energy at which ε₁ rises through zero with an ε₂ under 2, or under 5 if that zero is sharp. The strongest peak of energy loss can lie far higher. Over 8 eV ε₁ often grazes zero, so the plasmon can be many eV wide, and another zero could have counted. Its energy hasn't been tested against measurement."], "values": {"unscreened_plasma_energy_of_free_electrons_eV": 4.82, "least_unscreened_plasma_energy_over_polarisations_eV": 4.68, "polarisation_of_plasmon_and_onset": "none, as they are those of the mean ε", "lowest_plasmon_eV": 12.37, "interband_onset_eV": null, "reflectance_percent": {"450 nm": 67, "550 nm": 62, "633 nm": 63, "650 nm": 63}, "permittivity_at_633_nm": {"ε1": -7.1, "ε2": 27}, "dip_in_reflectance": {"wavelength_nm": 520, "reflectance_percent": 61}, "interband_ε2": {"0.5 eV": 47, "0.75 eV": 39, "1 eV": 27, "1.25 eV": 28, "1.5 eV": 33, "2 eV": 26, "3 eV": 14, "5 eV": 4.2}, "plasmonic_quality_−ε1/ε2_at_633_nm": 0.27, "colour_CIELAB": {"L*": 83, "a*": 3, "b*": -2, "C*": 4}, "sunlight_absorbed_by_an_opaque_piece_percent": 35, "daylight_through_a_10_nm_film_percent": 19, "width_of_hyperbolic_range_eV": 0.0, "absorption_of_a_small_sphere_in_water_um2_per_um3": {"400 to 700 nm": 13, "700 to 1350 nm": 4.7}, "mean_interband_ε2_from_800_to_2500_nm": 33}, "structure": {"cell": {"a": 4.457, "b": 16.194, "c": 4.434}, "sites": [["La", "2a", 0, 0, 0], ["Mg", "4i", 0, 0.3205, 0], ["Mg", "4j", 0, 0.1773, 0.5], ["Ga", "4j", 0, 0.4236, 0.5]], "relaxed_in": "r²SCAN", "starting_structure": "a calculated one from the Alexandria database"}, "ground_state": {"method": "r²SCAN", "program": "dft", "energy_above_hull_meV_per_atom": 6, "magnetic_order": "none"}, "notes_on_the_results": {"notes": ["The free electrons' plasma energy is 4.82 eV (4.7 along a, 5.1 along b and 4.7 along c). The mean ε₁ first rises through zero at 1.26 eV, but with an ε₂ of 29 that is too damped to count as a plasmon. The lowest zero that is sharp, or has little loss, is the plasmon at 12.37 eV.", "The mean ε₂ of the transitions between bands is already over 1 at 0.3 eV, the lowest energy that is looked at, so no onset is given. A clear window, in which it stays under 1 just above the plasmon, is looked for only where the plasmon lies under 5 eV.", "At 633 nm, depending on the polarisation, it reflects 61% along a, 67% along b and 62% along c, a contrast of 6 points.", "The absorption of a small sphere of it in water has no strong, clear peak between 0.5 and 5 eV, but rises to 134 μm² per μm³ by 5 eV. The sphere's plasmon needs ε₁ near −3.5 and a small ε₂.", "From 1.19 eV to 1.51 eV, ε₁ is negative for one polarisation and positive for another. But to count as hyperbolic it has to be larger in size than ε₂ in both, and no such range is 0.05 eV wide. Within that stretch it comes nearest at 1.47 eV, where ε is 2.6 + 33i along a, −2.8 + 37i along b and 0.66 + 29i along c."]}, "run_times": {"this_property": ["r²SCAN single point with independent-particle optics (7 atoms, 384 k-points, 58 empty bands): 17 min on 4 vCPUs (AMD EPYC)."]}}